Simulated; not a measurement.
{"formula": "Y2MgCoO6", "space_group": "P2_1/c", "property": "altermagnetism and spin splitting", "method": {"name": "r²SCAN+U (U = 2.3 eV on Co)", "program": "dft", "known_error": "Its classing of a given order agreed with a second analysis for all 137 antiferromagnets in our tests, so it is as sure as the calculated order and structure."}, "notes": ["These values belong to the calculated collinear order, which may well not be the real one, and another order would have others.", "The remaining notes are on the crystal's structure and ground state.", "In our tests on oxides, the gap in r²SCAN with a U missed measured ones by 0.5 eV on average, and was about as often too wide as too narrow.", "r²SCAN+U can choose the wrong magnetic order, or give one to a crystal that really has none."], "structure": {"cell": {"a": 5.219, "b": 5.494, "c": 9.104, "beta": 124.88}, "sites": [["Y", "4e", 0.2659, 0.0667, 0.7488], ["Mg", "2a", 0, 0, 0], ["Co", "2d", 0.5, 0, 0.5], ["O", "4e", 0.1617, 0.0318, 0.2608], ["O", "4e", 0.2563, 0.6892, 0.0491], ["O", "4e", 0.3693, 0.2108, 0.054]], "relaxed_in": "r²SCAN+U (U = 2.3 eV on Co)", "starting_structure": "a calculated one from the Alexandria database"}, "values": {"is_altermagnet": false, "largest_spin_moment_within_a_sphere_μB": 0.98, "best_other_order_less_best_altermagnet_meV_per_magnetic_atom": -0.7}, "ground_state": {"method": "r²SCAN+U", "program": "dft", "energy_above_hull_meV_per_atom": 16, "magnetic_order": "antiferromagnetic"}, "notes_on_the_results": {"notes": ["In the calculated order, spins are opposed in all of the Co–Co pairs at 5.22 Å and in half at 5.32 Å. The real crystal's pattern can be another.", "It isn't an altermagnet, since a translation takes one spin's atoms to the other's, which makes the two spins' bands the same at every k-point. Of the orders that were searched, the best altermagnet lies 0.7 meV per Co higher. That compares the best order of each sort on the structure and k-points of the search's rougher runs, and so leaves out what each gains by relaxing."]}}